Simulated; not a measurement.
{"formula": "PtSe2", "space_group": "P-3m1", "property": "phonon spectrum", "method": {"name": "harmonic phonons by finite displacements in r²SCAN+rVV10", "program": "The DFT code for the forces and phonopy 4.13 for the interpolation, with our own scripts for the force constants and sums", "known_error": "In our tests on crystals that r²SCAN makes metals without moments, the entropy at 298 K was typically 2% from the measured one and at worst 13% too low (13 crystals), the highest optical frequency at Γ, without any longitudinal shift, typically 4% and at worst 14% (14), and the zone's boundary wasn't tested."}, "notes": ["The force constants are from frozen waves at 4 distinct wavevectors, on a superlattice that is at least 7 Å across.", "The electrons are smeared by 0.15 eV, which weakens any anomaly that comes from the Fermi surface.", "The sums over the modes are given whether or not the crystal survives to each temperature, and leave out anharmonicity, thermal expansion and the electrons' part.", "The k-points can move a metal's low modes far: in our tests a denser mesh raised one by half in one metal, and made a large imaginary one real in another.", "An instability that the Fermi surface causes between the calculated wavevectors could be missed, as could a weak one to a uniform strain.", "The Debye temperature is that of a Debye spectrum with the same mean frequency, and can lie far from the usual one, which rests on the sound waves.", "The dispersion's lines are in the reciprocal axes of the conventional cell, and run from Γ up to the wave that doubles the primitive cell. A point with * is interpolated, which is least sure for the lowest branches, and can make a real mode imaginary. On a superlattice under 10 Å across, a low mode with * can be off by half or more, as one was in our test of HfVGe.", "The values leave out spin–orbit coupling."], "caution": "Some of these results are doubtful; see the notes after them.", "values": {"has_imaginary_modes": false, "highest_frequency_cm-1": 234, "optical_frequencies_at_gamma_cm-1": [177, 177, 207, 215, 215, 227], "frequencies_at_zone_boundary_cm-1": {"A": [30, 30, 32, 177, 177, 204, 230, 230, 234], "L": [87, 100, 164, 164, 167, 208, 208, 211, 224], "M": [94, 107, 162, 162, 167, 202, 210, 224, 225]}, "dispersion_cm-1": {"(ζ, 0, 0)": {"ζ = 0": [0, 0, 0, 177, 177, 207, 215, 215, 227], "ζ = 1/8*": [24, 37, 58, 176, 179, 205, 216, 217, 225], "ζ = 1/4*": [53, 70, 109, 174, 179, 200, 219, 220, 221], "ζ = 3/8*": [80, 96, 146, 170, 172, 197, 217, 222, 223], "ζ = 1/2": [94, 107, 162, 162, 167, 202, 210, 224, 225]}, "(ζ, ζ, 0)": {"ζ = 0": [0, 0, 0, 177, 177, 207, 215, 215, 227], "ζ = 1/6*": [58, 86, 119, 175, 179, 199, 218, 220, 222], "ζ = 1/4*": [82, 123, 147, 167, 183, 198, 215, 215, 222], "ζ = 1/3*": [88, 145, 145, 174, 174, 207, 213, 213, 214], "ζ = 1/2": [94, 107, 162, 162, 167, 202, 210, 224, 225]}, "(0, 0, ζ)": {"ζ = 0": [0, 0, 0, 177, 177, 207, 215, 215, 227], "ζ = 1/8*": [12, 12, 13, 176, 176, 206, 217, 217, 229], "ζ = 1/4*": [22, 22, 23, 176, 176, 205, 223, 223, 231], "ζ = 3/8*": [28, 28, 30, 176, 176, 204, 228, 228, 233], "ζ = 1/2": [30, 30, 32, 177, 177, 204, 230, 230, 234]}}, "density_of_states": {"bin_width_cm-1": 20, "percent_of_modes": [0, 2, 3, 5, 8, 5, 4, 5, 18, 8, 27, 14]}, "mean_frequency_cm-1": 166, "mean_frequency_by_element_cm-1": {"Pt": 144, "Se": 177}, "debye_temperature_of_the_mean_frequency_K": 319, "widest_gap_cm-1": 0, "zero_point_energy_meV_per_atom": 30.9, "vibrational_free_energy_meV_per_atom": {"50 K": 30, "100 K": 27, "200 K": 8, "298 K": -22, "600 K": -155, "1000 K": -392}, "vibrational_entropy_J_per_K_mol_atoms": {"50 K": 3.3, "100 K": 10.9, "200 K": 24.3, "298 K": 33.4, "600 K": 50.3, "1000 K": 62.9}, "isochoric_heat_capacity_J_per_K_mol_atoms": {"50 K": 6.5, "100 K": 15.7, "200 K": 21.9, "298 K": 23.5, "600 K": 24.6, "1000 K": 24.8}, "isochoric_specific_heat_at_298_K_J_per_g_K": 0.2, "mean_on_site_force_constant_N_per_m": {"Pt": 286, "Se": 157}, "rms_displacement_along_one_axis_at_298_K_Å": {"Pt": 0.073, "Se": 0.08}, "rms_displacement_along_one_axis_at_0_K_Å": {"Pt": 0.029, "Se": 0.038}, "rms_displacement_by_axis_at_298_K_Å": {"Pt": {"c": 0.092, "perpendicular to c": 0.061}, "Se": {"c": 0.091, "perpendicular to c": 0.075}}}, "structure": {"cell": {"a": 3.729, "c": 5.271}, "sites": [["Pt", "1a", 0, 0, 0], ["Se", "2d", "1/3", "2/3", 0.2464]], "relaxed_in": "r²SCAN+rVV10", "starting_structure": "a measured one from the Crystallography Open Database"}, "ground_state": {"method": "r²SCAN+rVV10", "program": "dft", "energy_above_hull_meV_per_atom": 0, "magnetic_order": "none"}, "notes_on_the_results": {"notes": ["The zone's boundary is listed only where a wave doubles the cell. The softest mode there has 60% of its kinetic energy on Pt and 40% on Se, and moves the atoms mostly perpendicular to c.", "The spectrum has no gap wider than 6 cm⁻¹.", "The displacements are rough, since they rest on long waves that slide layers, chains or molecules past one another.", "It's calculated as a metal, without LO–TO splitting, so if the real crystal has a gap, the top of each band of modes may be too low."]}, "run_times": {"this_property": ["r²SCAN+rVV10 single point, 16 runs: from 18 s (3 atoms, 2,592 k-points) to 74 s (6 atoms, 1,296 k-points) on 16 vCPUs, summing to 13 min.", "phonopy, phonon spectrum and thermal properties from given force constants (3 atoms): 2 s on 4 vCPUs (Intel Xeon).", "phonopy, phonon density of states from given force constants (3 atoms): 1 s on 4 vCPUs (Intel Xeon).", "phonopy, phonon dispersion from given force constants (3 atoms): 1 s on 4 vCPUs (Intel Xeon).", "Together these used 3.5 vCPU-hours."]}}